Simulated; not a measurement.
{"formula": "La2ScAlO6", "space_group": "P2_1/c", "property": "point defect", "of": {"defect": "Si on Al's site"}, "method": {"name": "r²SCAN supercell at one k-point, searched from several starting structures in PBEsol, corrected for its size, and set against HSE06's band edges", "program": "VASP 6.6.1, with our DFT code for the band edges and the permittivity, and pydefect 0.10.1 for the correction"}, "notes": ["Charges from +1 to −1 were calculated, in a supercell of 80 atoms whose images lie 11.1 Å apart. There, at one mean-value k-point, away from Γ, VASP relaxed ten defect structures with PBEsol, and then, with r²SCAN, the best at each charge that the defect held. A relaxation stops, often at its first step in the second functional, once it is predicted to gain under 4 meV more in the first or 8 meV in the second, and that gain is counted. One that runs out of steps may have up to 50 meV left. The size correction (after Kumagai and Oba) uses a static permittivity of 26 to 30 by axis.", "The remaining notes are on the crystal's structure and ground state.", "The gap in r²SCAN is typically 20 to 30% too narrow, by our tests."], "caution": "Some of these results are doubtful; see the notes after them.", "structure": {"cell": {"a": 5.555, "b": 5.548, "c": 9.593, "beta": 125.12}, "sites": [["La", "4e", 0.257, 0.0227, 0.7509], ["Sc", "2a", 0, 0, 0], ["Al", "2d", 0.5, 0, 0.5], ["O", "4e", 0.1869, 0.0118, 0.2605], ["O", "4e", 0.2743, 0.7136, 0.0391], ["O", "4e", 0.3273, 0.2322, 0.0394]], "relaxed_in": "r²SCAN", "starting_structure": "a calculated one from the Alexandria database"}, "values": {"host_band_gap_eV": 5.91, "stable_charges": [1, 0], "further_charges_may_be_stable": true, "transition_levels": [{"charges": "+1/0", "above_valence_band_eV": 5.03, "below_conduction_band_eV": 0.88, "kind": "electron localised at the defect"}], "formation_energy_with_fermi_level_at_valence_band_top_eV": {"+1": -3.24, "0": 1.79}, "formation_energy_with_fermi_level_in_mid_gap_eV": -0.28, "growth_for_these_energies": {"favours_the_defect": "most", "chemical_potentials_from_elements_at_0_K_eV": {"Si": 0.0, "Al": -1.22}, "in_equilibrium_with": ["the phases into which the crystal would decompose, in its place", "elemental Si", "solid LaAlO₃ from the Materials Project", "solid LaScO₃ from the Materials Project", "solid Sc₂O₃ from the Materials Project", "solid La₂SiO₅ from the Materials Project"]}, "unpaired_electrons": {"+1": 0, "0": 1}, "capture_of_a_carrier": {"charge_before": 0, "captures": "hole", "zero_phonon_line_eV": 5.03, "relaxation_energy_eV": 0.85, "mean_phonon_energy_meV": 63, "huang_rhys_factor": 13.5, "classical_barrier_to_nonradiative_capture_eV": 5.17, "emission_peak_if_radiative_eV": 4.18, "emission_width_at_300_K_eV": 0.59}}, "ground_state": {"method": "r²SCAN", "program": "our DFT code", "energy_above_hull_meV_per_atom": 17, "magnetic_order": "none"}, "notes_on_the_results": {"notes": ["Aligned by the mean electrostatic potential, HSE06's valence-band top lies 0.74 eV below r²SCAN's, and its conduction-band bottom 0.29 eV above r²SCAN's, whose gap is 4.88 eV with the supercell's settings. Unless it is said below, a deep level stays put while those edges move, so its depth changes by that edge's shift.", "At the level (+1/0) the electron is localised on a single Sc (one with 6 O neighbours). Its energy is taken from the orbital that it fills, in the distorted cell with that orbital empty, since r²SCAN would spread it out, and moves with the conduction-band bottom from r²SCAN to HSE06. It isn't known whether the defect can turn negative, since no starting structure put a second electron into the first one's distortion.", "At a charge of +1, it has 6 O at 1.82 Å, where Al had 6 O at 1.92 Å. At a charge of 0 the defect has the localised electron. 54% of its orbital is on one Sc, with 31% in all on two La nearby. The Sc's 6 bonds to O, of 2.07 to 2.16 Å, lengthen by between 0.03 and 0.06 Å.", "These energies put the crystal 17 meV per atom above its competing phases of other formulas, which is within the functional's error, so it is taken as level with them, which narrows the chemical potentials' range or fixes them.", "At a charge of 0 the defect can capture a hole from the valence-band top, which frees 5.03 eV. The atoms then move, by 2.7 amu^½ Å in mass-weighted distance, and give 0.85 eV to phonons, so the emission peaks at 4.18 eV. Of that relaxation, 0.34 eV is the correction for the cell's size, mostly for the ions' polarisation beyond it. The motion and its forces are only those within the cell. By the forces that set off that motion, the phonons' mean energy is 63 meV, and so the Huang–Rhys factor is 14. That makes the band 0.54 eV wide at half its height in the cold, and 0.59 eV at 300 K. The two states' parabolas cross 5.2 eV up, which is the classical barrier to capture without light. Any error in HSE06's gap passes into these energies. Stiff modes rule the phonons' mean energy, so the Huang–Rhys factor is a lower bound. The hole is taken from its band's edge, though by this method it first traps itself in this crystal, by at least 0.32 eV, which would lower the zero-phonon line by as much. In our tests in GaN, this method's emission peaks were 0.15 to 0.9 eV too low.", "Much of the conduction-band bottom lies on La, whose 4f levels r²SCAN misplaces, so the defect's levels are less sure than usual. At a charge of −1 the extra electrons spread widely from each of the search's usual starting structures that settled in PBEsol, whose conduction band lies too low. So four distorted starting structures were relaxed again at a k-point where that band lies 0.10 eV higher. None gave a settled structure with those electrons localised in the gap. A DX centre isn't ruled out.", "By this method an electron also traps itself in the perfect crystal, by 0.56 eV, so no more than the rest of its depth binds it to the defect.", "O₂ is taken as no richer than at 1000 K and 1 bar, and all else is at 0 K. With the Fermi level less than 3.24 eV above the valence-band top its energy is below zero, so it would form until it had pushed the Fermi level back.", "Only the nearest neighbours are listed, so longer bonds may be left out. HSE06 often makes so wide a gap too narrow, by a few tenths of an eV or, in the widest, by over 2 eV, so levels may lie further from one edge or both than is given, and one just inside the true gap may be missed. The edges' error also passes into the formation energies of charged states, and of those with a shallow or localised carrier."], "on_the_method": {"known_error": "Twenty donors' levels were 0.15 eV from measured ones on average, but the seven deeper than 0.1 eV were 0.4 off and the worst 1.4; formation energies were 0.5 eV off for Schottky and Frenkel pairs, nearly all in halides, and a like calculation of neutral oxygen vacancies was 0.8 eV off."}}, "run_times": {"this_property": ["Our DFT code, r²SCAN single point (20 atoms, 36 k-points): 9 s on 4 vCPUs (Intel Xeon).", "Our DFT code, HSE06 single point with band energies (20 atoms, 24 k-points, bands at 4 k-points): 1.7 min on 16 vCPUs (AMD EPYC).", "Our DFT code, r²SCAN single point with band energies (20 atoms, 72 k-points, bands at 4 k-points): 17 s on 4 vCPUs (Intel Xeon).", "Our DFT code, r²SCAN DFPT Γ-point phonons, permittivity and Born charges with their ground state (20 atoms, 36 k-points, further k-points of its own for the field's response): 44 s on 16 vCPUs (AMD EPYC).", "pydefect, finite-size charge corrections, 15 runs: 2 to 3 s each on 4 vCPUs (AMD EPYC), summing to 35 s.", "Its runs, timed or not, include those on the perfect crystal, and any on an element, but not those behind its hull of competing phases."]}}